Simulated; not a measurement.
{"formula": "CuAlSnSe4", "space_group": "I-4", "property": "self-trapping of a carrier as a small polaron", "of": {"carrier": "electron"}, "method": {"name": "r²SCAN+rVV10 supercell at one k-point, searched from several distortions in PBEsol, with the carrier's self-interaction avoided by taking its energy from an orbital of the distorted, neutral cell and its forces from a run with a twentieth of it", "program": "VASP 6.6.1, with our DFT code for the permittivities", "known_error": "In 34 cases in oxides and halides, of which only three were free holes, it agreed with measurement on whether a carrier traps itself."}, "notes": ["A starting distortion around a single atom was calculated for Sn, and for no other element.", "The values leave out spin–orbit coupling.", "The remaining notes are on the crystal's structure and ground state.", "r²SCAN+rVV10 puts Cu's and Ag's filled d levels too high, so such a compound's gap is typically 0.6 to 1.1 eV too narrow, and can close."], "values": {"trapping_energy_eV": 0.0}, "structure": {"cell": {"a": 5.561, "c": 11.12}, "sites": [["Cu", "2a", 0, 0, 0], ["Al", "2b", 0, 0, 0.5], ["Sn", "2c", 0, 0.5, 0.25], ["Se", "8g", 0.2257, 0.2719, 0.6244]], "relaxed_in": "r²SCAN+rVV10", "starting_structure": "a calculated one from the Materials Project"}, "ground_state": {"method": "r²SCAN+rVV10", "program": "our DFT code", "energy_above_hull_meV_per_atom": 11, "magnetic_order": "none"}, "notes_on_the_results": {"notes": ["The supercell has 56 atoms, and its images lie 11.1 Å apart. In that cell, at one mean-value k-point, away from Γ, VASP relaxed one starting distortion with PBEsol, in which it never bound the electron, and then that one with r²SCAN+rVV10. In r²SCAN+rVV10, at that k-point, the undistorted cell's lowest empty orbital is 56% on Se, 33% on Sn and 11% on Cu, counting only what lies within spheres about the atoms, which would miss much of it if it is s-like.", "No self-trapped electron was found. From the likeliest starting structure it spread too far to count as localised in both functionals, even when the forces that it exerts on the atoms were artificially increased. So the trapping energy is given as 0. A large polaron, wider than the cell, isn't ruled out."]}, "run_times": {"this_property": ["Our DFT code, r²SCAN single point, 2 runs (7 atoms): 9 s (4×4×4 k-mesh) and 14 s (245 k-points) on 4 vCPUs (AMD EPYC).", "Our DFT code, r²SCAN single point with band energies, 2 runs (7 atoms, 128 k-points): 9 s (bands at 3 k-points) and 23 s (bands at 126 k-points) on 4 vCPUs (AMD EPYC).", "Our DFT code, r²SCAN DFPT Γ-point phonons, permittivity and Born charges with their ground state (7 atoms, 128 k-points, 432-point k-mesh for the density and further k-points of its own for the field's response): 2.2 min on 16 vCPUs (Intel Xeon)."]}}